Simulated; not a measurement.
{"material": "amorphous SiO₂/largely crystalline HfO₂ with an oxide layer of 75% Ho and 25% Ti", "family": "dipole layers between amorphous silica and largely crystalline hafnia", "design": {"dopant": "Ti", "codopant": "Ho", "share": 75}, "added_cations_1e14_per_cm2": {"Ho": 5.44, "Ti": 1.81}, "method": "Learned potentials made this structure. NEP89 quenched the two films, and PET-MAD relaxed them, and then, with every mass set to 25 u, melted the middle of the stack at 5000 K, held it at 3200 K for 4.5 ps, cooled it to 1400 K in 9 ps and then to 100 K, and relaxed it. r²SCAN in our DFT code at 500 eV (PAW, Γ point, dipole correction) then relaxed it for up to 12 steps, towards 0.12 eV/Å. Atoms tagged 0 stayed where the potentials put them, and those tagged 2 moved as one body. The undoped stacks' and crystalline oxides' values were calculated beforehand in our DFT code, with the same PAW files. A threshold shift is the vacuum step of a blank, which is the same stack with a layer of HfO₂, less this stack's. The learned potential is poor for open 4f shells, so it melted Y in place of Ho, and only the DFT relaxation tells the two apart. There Ho is trivalent, with its 4f electrons held in the core, so their levels are left out of the gap.", "check_against_measurements": "This method missed its check: for six elements, differences between mean shifts were 0.32 V off, where 0.25 was allowed and predicting no change gives 0.44. That supports a large change's direction, and not its size. The other quantities are unchecked. No measured shift was compared for Ho. Measured with Ti alone, in other stacks: about +0.25 V for 1 nm of its oxide (Maeng et al., Applied Physics Letters 96, 082905, 2010).", "limits": "There is no silicon channel, gate metal or fixed charge, and the layer was put at the interface by hand. The potentials have no explicit long-range electrostatics. PET-MAD's energies favour large dipoles more than r²SCAN's do, so it probably exaggerates differences between layers. The slab's free faces can set its gap. The melt's height is fixed by an assumed volume for each oxide, which the added thickness mostly repeats.", "note": "This is one small glass. Its step scatters from glass to glass by 0.6 to 1.2 V, depending on the layer, so only the mean of many is a prediction. A state's shares are as our DFT code divides it among the atoms, and another division would give other shares.", "caution": "Some of these results are doubtful; see the notes after them.", "zero_of_the_shifts": "The blank only adds HfO₂ to HfO₂, which should shift nothing, yet its vacuum step lies 0.26 ± 0.05 V from that of the stack with no layer, for an unknown cause. So the zero of these shifts is unsure by about that much, and those from the blank were mostly more negative than the measured ones. This layer's mean shift is negative from the blank and positive from the stack with no layer, so the calculation doesn't show which way it moves a threshold.", "threshold_shift_of_all_cells_V": {"mean": -0.199, "standard_error": 0.074, "cells": 127, "mean_from_the_stack_with_no_layer": 0.061}, "r2SCAN": {"vacuum_step_hafnia_less_silica_eV": -1.117, "slab_gap_eV": 3.379, "highest_filled_state_shares": {"Si": 0.05, "O": 0.95, "Hf": 0.0, "Ho": 0.01, "Ti": 0.0}, "lowest_empty_state_shares": {"Si": 0.01, "O": 0.22, "Hf": 0.03, "Ho": 0.01, "Ti": 0.72}, "threshold_shift_V": -0.678, "largest_force_left_eV_per_angstrom": 0.107, "dopants": {"Ho": {"effective_coordination_number": 4.93, "oxygen_bond_angstrom": 2.247, "share_of_its_oxygens_on_Si": 0.38, "share_of_its_oxygens_on_Hf": 0.67}, "Ti": {"effective_coordination_number": 4.11, "oxygen_bond_angstrom": 1.844, "share_of_its_oxygens_on_Si": 0.22, "share_of_its_oxygens_on_Hf": 0.67}}, "Si_O_Si_bridges": 41, "oxygens_on_one_Si": 14, "O_O_bonds": 0}, "structure_from_the_learned_potentials": {"cell_angstrom": [10.5, 10.5, 29.0], "elements": "Si O O Si O O Si O O O O O O O O O O O Si Si O Si O O O O Si Si O O Si O O Si Si O Si O Si Si O O O O Si Si O O O O O O O Si Si O O O Si Si Si O O Si O O O Si O O O Si O O O O Hf O O O O Hf O O O O Hf O O O O O O Hf O Hf O O Hf O O O O Hf Hf Hf Hf Hf O Hf Hf Hf Hf O Hf Hf Hf O Hf O O O O Hf O Hf O O O O O O O O O O Hf O O Hf O Hf O O O O O O O O Ho O Ho O O O Ho Ho Ho O Ti O O Ho Ti", "tags": "001001101000110110010000100110111011001001111000011011011100100101110101111211211112112222121222212212221121211121221122111221112212122211222112111111111111111111111", "positions_angstrom": [[9.808, 4.388, 5.998], [6.827, 3.411, 7.792], [5.59, 2.372, 12.656], [0.954, 9.727, 6.445], [6.502, 7.398, 5.449], [5.136, 6.979, 9.751], [3.011, 4.514, 9.199], [2.878, 5.903, 8.354], [7.936, 7.22, 9.817], [0.759, 0.532, 5.46], [5.803, 4.938, 6.001], [9.678, 7.114, 7.453], [4.098, 4.554, 13.235], [3.921, 9.61, 11.234], [9.866, 4.404, 7.612], [3.041, 8.38, 9.104], [0.003, 1.343, 11.64], [4.779, 7.23, 7.286], [6.358, 0.833, 6.433], [9.258, 1.714, 10.69], [8.28, 4.0, 5.604], [10.03, 7.358, 5.89], [0.396, 3.266, 5.505], [7.738, 0.859, 7.332], [6.439, 4.702, 10.092], [0.888, 8.255, 5.764], [6.811, 3.658, 6.195], [6.556, 6.367, 10.283], [1.389, 9.815, 10.689], [4.859, 0.7, 7.149], [10.473, 4.144, 9.11], [1.992, 0.4, 13.125], [1.524, 3.493, 17.071], [3.263, 0.778, 7.584], [5.858, 3.453, 9.116], [3.475, 4.889, 10.717], [3.914, 7.117, 8.629], [10.159, 9.804, 7.467], [6.402, 1.49, 11.511], [6.037, 6.415, 6.644], [4.265, 3.652, 8.61], [0.236, 5.049, 15.159], [5.927, 2.122, 10.028], [1.572, 3.784, 9.074], [3.214, 5.501, 12.209], [0.844, 1.93, 6.31], [7.196, 6.24, 7.803], [6.655, 10.052, 5.452], [10.175, 5.834, 5.323], [9.827, 6.764, 12.43], [10.352, 5.355, 10.23], [2.39, 1.992, 6.873], [3.687, 6.976, 12.673], [2.901, 9.722, 10.053], [7.415, 8.677, 5.846], [6.508, 6.524, 11.899], [9.594, 3.016, 9.817], [3.155, 0.614, 9.19], [9.21, 0.554, 7.979], [8.287, 7.394, 8.221], [1.184, 5.011, 16.478], [6.299, 2.237, 5.588], [8.869, 8.301, 5.202], [0.835, 0.016, 12.046], [10.222, 1.77, 7.51], [1.599, 5.55, 12.282], [7.96, 2.062, 11.597], [0.258, 3.728, 14.104], [7.6, 8.695, 7.489], [9.021, 0.524, 9.585], [2.43, 9.941, 7.113], [0.05, 5.442, 11.846], [6.763, 2.616, 18.804], [10.023, 2.619, 15.004], [6.321, 5.179, 20.191], [6.282, 8.994, 23.787], [8.065, 6.216, 19.525], [4.186, 3.959, 19.304], [2.784, 8.996, 23.789], [6.205, 0.317, 20.043], [9.788, 0.136, 20.176], [0.328, 1.75, 16.654], [8.789, 7.818, 15.033], [4.529, 6.591, 21.784], [4.973, 3.112, 16.032], [7.773, 5.569, 17.512], [4.527, 2.593, 23.36], [9.78, 6.555, 23.745], [1.031, 9.316, 21.975], [2.78, 3.742, 23.798], [4.241, 8.438, 18.938], [6.278, 1.3, 23.731], [8.562, 1.664, 16.959], [2.781, 10.431, 22.255], [1.023, 1.345, 21.776], [6.283, 10.431, 22.258], [4.526, 1.34, 21.775], [0.047, 10.402, 15.666], [9.782, 10.435, 22.261], [9.782, 8.998, 23.793], [9.784, 5.103, 20.139], [4.532, 9.314, 21.969], [8.031, 1.344, 21.779], [4.532, 7.847, 23.365], [3.274, 10.073, 18.136], [8.328, 1.298, 19.114], [1.028, 2.593, 23.365], [5.026, 2.221, 19.807], [6.275, 3.742, 23.788], [0.677, 6.404, 19.602], [6.208, 9.233, 18.724], [7.292, 6.673, 15.83], [8.033, 7.847, 23.366], [2.936, 8.901, 16.463], [6.279, 5.182, 22.264], [2.779, 5.182, 22.271], [4.661, 6.261, 19.477], [4.789, 5.652, 17.564], [1.031, 7.849, 23.37], [9.779, 1.302, 23.736], [1.331, 0.322, 17.913], [2.41, 1.304, 15.689], [10.269, 9.518, 12.821], [9.781, 5.185, 22.272], [8.034, 6.593, 21.783], [0.934, 1.033, 19.734], [8.049, 10.058, 18.294], [5.139, 10.291, 17.244], [8.031, 4.067, 21.978], [8.035, 9.316, 21.973], [3.809, 1.661, 18.414], [2.781, 6.554, 23.742], [6.529, 7.521, 19.576], [2.777, 1.3, 23.726], [1.03, 4.068, 21.983], [6.284, 6.551, 23.736], [1.953, 10.012, 14.995], [9.587, 7.542, 19.363], [4.526, 4.064, 21.973], [8.029, 2.596, 23.365], [9.778, 3.744, 23.798], [3.732, 3.91, 17.332], [7.105, 4.874, 14.872], [1.027, 6.596, 21.788], [1.756, 3.31, 13.774], [10.194, 2.248, 18.708], [6.406, 10.428, 11.729], [1.322, 7.97, 14.431], [2.662, 10.492, 20.13], [4.073, 9.462, 14.28], [5.297, 8.694, 12.414], [9.946, 4.2, 12.742], [8.438, 9.957, 16.144], [2.724, 5.334, 16.035], [0.724, 5.97, 17.658], [6.682, 10.216, 14.874], [3.374, 7.095, 14.916], [7.117, 3.443, 16.686], [6.292, 4.498, 12.87], [5.591, 7.429, 14.907], [10.164, 7.961, 13.723], [6.802, 8.373, 16.874], [2.687, 5.952, 19.989], [3.568, 2.351, 14.016], [5.403, 9.327, 15.633]]}, "structure_after_r2SCAN": {"cell_angstrom": [10.5, 10.5, 29.0], "elements": "Si O O Si O O Si O O O O O O O O O O O Si Si O Si O O O O Si Si O O Si O O Si Si O Si O Si Si O O O O Si Si O O O O O O O Si Si O O O Si Si Si O O Si O O O Si O O O Si O O O O Hf O O O O Hf O O O O Hf O O O O O O Hf O Hf O O Hf O O O O Hf Hf Hf Hf Hf O Hf Hf Hf Hf O Hf Hf Hf O Hf O O O O Hf O Hf O O O O O O O O O O Hf O O Hf O Hf O O O O O O O O Ho O Ho O O O Ho Ho Ho O Ti O O Ho Ti", "tags": "001001101000110110010000100110111011001001111000011011011100100101110101111211211112112222121222212212221121211121221122111221112212122211222112111111111111111111111", "positions_angstrom": [[9.808, 4.388, 5.998], [6.827, 3.411, 7.792], [5.554, 2.314, 12.543], [0.954, 9.727, 6.445], [6.502, 7.398, 5.449], [5.136, 6.977, 9.749], [2.998, 4.499, 9.169], [2.878, 5.903, 8.354], [7.938, 7.217, 9.81], [0.759, 0.532, 5.46], [5.803, 4.938, 6.001], [9.678, 7.114, 7.453], [4.133, 4.556, 13.141], [3.897, 9.565, 11.199], [9.866, 4.404, 7.612], [3.038, 8.383, 9.062], [0.016, 1.398, 11.573], [4.779, 7.23, 7.286], [6.358, 0.833, 6.433], [9.245, 1.762, 10.661], [8.28, 4.0, 5.604], [10.03, 7.358, 5.89], [0.396, 3.266, 5.505], [7.738, 0.859, 7.332], [6.428, 4.685, 10.076], [0.888, 8.255, 5.764], [6.811, 3.658, 6.195], [6.563, 6.35, 10.254], [1.36, 9.837, 10.56], [4.859, 0.7, 7.149], [10.492, 4.147, 9.08], [2.041, 0.406, 12.939], [1.611, 3.496, 16.781], [3.263, 0.778, 7.584], [5.849, 3.445, 9.094], [3.46, 4.854, 10.68], [3.914, 7.117, 8.629], [10.159, 9.804, 7.467], [6.403, 1.449, 11.424], [6.037, 6.415, 6.644], [4.265, 3.652, 8.61], [0.316, 5.039, 14.881], [5.94, 2.091, 9.952], [1.578, 3.739, 9.029], [3.221, 5.509, 12.148], [0.844, 1.93, 6.31], [7.196, 6.24, 7.803], [6.655, 10.052, 5.452], [10.175, 5.834, 5.323], [9.813, 6.819, 12.254], [10.429, 5.432, 10.094], [2.39, 1.992, 6.873], [3.732, 6.978, 12.565], [2.899, 9.718, 10.012], [7.415, 8.677, 5.846], [6.522, 6.486, 11.863], [9.561, 3.077, 9.807], [3.186, 0.624, 9.184], [9.21, 0.554, 7.979], [8.287, 7.394, 8.221], [1.269, 5.009, 16.188], [6.299, 2.237, 5.588], [8.869, 8.301, 5.202], [0.832, 0.048, 11.92], [10.222, 1.77, 7.51], [1.609, 5.648, 12.204], [7.941, 2.071, 11.571], [0.312, 3.718, 13.836], [7.6, 8.695, 7.489], [9.013, 0.554, 9.579], [2.43, 9.941, 7.113], [0.082, 5.516, 11.708], [6.887, 2.63, 18.504], [10.076, 2.62, 14.742], [6.446, 5.164, 19.869], [6.413, 8.977, 23.46], [8.189, 6.206, 19.224], [4.324, 4.005, 18.962], [2.915, 8.979, 23.462], [6.354, 0.346, 19.728], [9.921, 0.142, 19.853], [0.385, 1.76, 16.38], [8.87, 7.806, 14.86], [4.659, 6.574, 21.457], [5.067, 3.104, 15.771], [7.872, 5.534, 17.235], [4.658, 2.576, 23.034], [9.911, 6.538, 23.418], [1.161, 9.298, 21.648], [2.911, 3.724, 23.471], [4.369, 8.437, 18.642], [6.409, 1.283, 23.404], [8.631, 1.639, 16.671], [2.912, 10.414, 21.928], [1.154, 1.328, 21.448], [6.413, 10.414, 21.931], [4.657, 1.323, 21.448], [0.12, 10.408, 15.42], [9.912, 10.418, 21.934], [9.913, 8.981, 23.466], [9.922, 5.109, 19.814], [4.662, 9.296, 21.642], [8.162, 1.327, 21.452], [4.663, 7.83, 23.038], [3.381, 10.086, 17.866], [8.423, 1.265, 18.823], [1.159, 2.576, 23.038], [5.163, 2.276, 19.526], [6.406, 3.725, 23.461], [0.796, 6.433, 19.287], [6.32, 9.232, 18.44], [7.348, 6.657, 15.592], [8.164, 7.83, 23.039], [2.985, 8.874, 16.246], [6.41, 5.164, 21.937], [2.91, 5.165, 21.944], [4.787, 6.282, 19.148], [4.91, 5.709, 17.2], [1.162, 7.832, 23.043], [9.909, 1.285, 23.409], [1.441, 0.33, 17.614], [2.504, 1.301, 15.456], [10.272, 9.558, 12.695], [9.911, 5.168, 21.945], [8.165, 6.576, 21.456], [1.052, 1.062, 19.416], [8.173, 10.023, 18.004], [5.242, 10.318, 16.965], [8.162, 4.05, 21.651], [8.165, 9.299, 21.646], [3.911, 1.659, 18.203], [2.912, 6.537, 23.414], [6.663, 7.522, 19.28], [2.907, 1.283, 23.399], [1.16, 4.051, 21.656], [6.414, 6.534, 23.409], [2.019, 10.005, 14.787], [9.697, 7.548, 19.048], [4.657, 4.047, 21.646], [8.159, 2.578, 23.038], [9.909, 3.727, 23.47], [3.83, 3.95, 17.025], [7.167, 4.862, 14.648], [1.157, 6.579, 21.46], [1.79, 3.278, 13.455], [10.28, 2.258, 18.408], [6.417, 10.387, 11.575], [1.409, 7.983, 14.216], [2.746, 10.442, 19.821], [4.15, 9.466, 14.087], [5.352, 8.645, 12.289], [9.97, 4.229, 12.514], [8.535, 9.944, 15.875], [2.802, 5.339, 15.744], [0.815, 5.992, 17.348], [6.82, 10.208, 14.58], [3.473, 7.151, 14.782], [7.216, 3.425, 16.416], [6.284, 4.449, 12.739], [5.677, 7.463, 14.637], [10.231, 7.975, 13.564], [6.877, 8.382, 16.606], [2.818, 5.971, 19.643], [3.594, 2.332, 13.803], [5.532, 9.362, 15.368]]}, "notes_on_the_results": {"known_limit": "Where our DFT code holds a lanthanide's 4f shell in the core, it uses pslibrary's PAW files with an added f projector. That projector was set by agreement with VASP, so a repeat in VASP isn't wholly independent. "}, "run_times": ["melt and quench of 2 cells with the learned potential PET-MAD, 64 runs (165 atoms): 2,099 to 6,058 s each on 4 vCPUs (AMD EPYC, Intel Xeon).", "r²SCAN relaxation in our DFT code, 128 runs (165 atoms): 140 to 911 s each on 16 vCPUs (AMD EPYC, Intel Xeon).", "HSE06 single point in our DFT code, 4 runs (165 atoms): 481 to 736 s each on 16 vCPUs (AMD EPYC)."]}